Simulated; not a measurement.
{"material": "amorphous Si₆₉Zr₂₄B₇ oxynitride with 50% N", "nominal_atomic_percent": {"B": 2.72, "N": 30.56, "O": 30.56, "Si": 26.83, "Zr": 9.33}, "how_its_cells_were_made": "The learned potential PET-MAD-S 1.6 cooled 6 melts of about 100 atoms (starting temperature 3800 to 4400 K) at 110 to 120 K/ps, with its pressure corrected to DFT's, to 45% of their starting temperature, and then to 300 K in a few ps. VASP, in r²SCAN+rVV10 without spin, then relaxed each glass's atoms and volume at 0 K. Springs kept the hot anions from pairing. So fast a quench leaves more disorder than a real glass has, and the composition may really crystallise or unmix.", "cell": "Number 1 of 6. One cell's values scatter about the glass's.", "atoms_in_the_cell": {"B": 3, "N": 31, "O": 30, "Si": 27, "Zr": 9}, "structure": {"method": "A learned potential's quench, last relaxed in r²SCAN+rVV10 by our DFT code.", "cubic_cell_side_angstrom": 10.618, "positions_angstrom": {"B": [[10.28, 8.37, 6.9], [3.25, 5.22, 3.5], [4.8, 6.87, 4.35]], "N": [[8.89, 3.1, 4.8], [8.96, 7.78, 6.89], [4.07, 4.81, 2.35], [6.64, 2.09, 3.91], [2.72, 8.69, 3.92], [9.09, 9.18, 1.85], [5.55, 7.49, 5.36], [8.55, 6.57, 1.52], [5.8, 5.52, 7.82], [6.71, 8.61, 0.61], [10.54, 0.1, 3.69], [3.45, 7.25, 1.22], [0.32, 8.59, 5.64], [8.35, 9.88, 8.25], [10.18, 5.63, 5.52], [5.98, 6.06, 0.38], [9.13, 1.82, 8.62], [6.33, 2.5, 9.13], [7.76, 0.48, 0.1], [4.77, 10.52, 5.01], [4.95, 0.12, 10.01], [5.82, 2.15, 1.14], [7.14, 1.38, 6.76], [3.49, 2.27, 9.84], [6.79, 10.53, 2.66], [5.17, 7.38, 2.98], [0.45, 8.48, 8.15], [8.24, 4.02, 7.42], [3.61, 6.07, 4.55], [9.84, 0.6, 6.18], [7.81, 9.99, 5.21]], "O": [[0.58, 3.02, 9.99], [1.96, 0.19, 5.45], [4.43, 2.71, 7.23], [8.46, 7.55, 4.07], [0.2, 7.28, 3.11], [1.82, 4.98, 3.53], [0.98, 0.74, 8.07], [10.03, 4.42, 2.44], [1.16, 5.73, 1.0], [2.51, 9.93, 9.44], [2.08, 0.92, 0.71], [7.57, 5.89, 5.68], [1.2, 8.52, 0.89], [3.36, 8.93, 6.61], [1.66, 3.25, 1.69], [4.19, 1.76, 2.95], [8.02, 7.18, 9.42], [4.14, 9.65, 1.69], [0.09, 3.18, 6.95], [0.02, 5.73, 8.58], [7.46, 4.48, 2.86], [2.06, 6.57, 6.95], [2.05, 6.93, 9.58], [4.38, 4.43, 9.68], [6.25, 8.37, 7.77], [8.62, 4.26, 0.24], [6.27, 3.93, 5.5], [4.47, 7.18, 9.2], [10.3, 1.44, 1.37], [10.38, 10.33, 10.01]], "Si": [[9.62, 4.08, 5.98], [4.81, 6.21, 1.71], [0.43, 10.24, 5.21], [8.61, 4.88, 1.76], [5.28, 5.76, 9.4], [3.22, 9.77, 5.21], [1.15, 6.87, 8.26], [7.82, 8.21, 8.13], [0.96, 9.91, 8.88], [7.59, 2.46, 7.98], [10.43, 1.63, 7.41], [7.61, 9.87, 1.33], [8.9, 0.28, 9.49], [3.69, 8.38, 2.57], [0.93, 2.16, 0.68], [0.96, 4.68, 2.18], [7.36, 3.57, 4.22], [5.79, 1.35, 2.64], [6.87, 4.92, 6.74], [9.31, 7.66, 2.65], [4.63, 3.0, 8.82], [8.2, 0.02, 6.7], [3.3, 0.64, 10.08], [6.24, 1.29, 10.38], [7.41, 7.1, 0.34], [1.89, 7.12, 0.54], [8.9, 6.78, 5.48]], "Zr": [[4.82, 8.78, 10.54], [5.39, 1.74, 5.7], [4.5, 7.39, 7.07], [9.74, 4.14, 9.23], [0.31, 10.12, 1.79], [3.92, 2.95, 1.33], [6.25, 9.15, 4.35], [8.66, 0.96, 4.14], [1.45, 6.92, 4.86]]}}, "density": {"method": "The volume that VASP's r²SCAN+rVV10 gave after the learned potential's quench.", "known_error": "It was 4% from the measured density (root mean square) in 45 oxide glasses and dense films.", "g_per_cm3": 3.5}, "thermal_conductivity": {"method": "Calculated by the harmonic theory of Allen and Feldman, in r²SCAN+rVV10 without spin, by our plane-wave PAW DFT code. That relaxed the cell's atoms again at its volume, to 0.003 eV/Å, and found its force constants by perturbation theory, at 500 eV and Γ. They were interpolated to 4×4×4 wavevectors, with the long-ranged forces of the Born charges. A mode's diffusivity sums its couplings to the others by the heat flux, and we gave that sum's delta function a Gaussian's standard deviation of 1.6 meV, which is four spacings of the lower half of the modes. The modes have Bose–Einstein statistics, and the structure is frozen at every temperature. Anharmonicity, the long free paths of sound waves, any electrons' heat and a film's interfaces are left out.", "known_error": "It usually reads low, and it failed its check on films. For about 55 bulk oxide glasses at room temperature, it gave a median 0.8 of the measured value, and 0.65 to 1.1 for eight in ten. About a quarter of those were measured as diffusivities, which we multiplied by our own heat capacities. For 19 oxide and nitride films the median was 0.8 too, but that range was 0.5 to 1.6, and it predicted the changes between one laboratory's films no better than assuming none. In–Zn and In–Ga–Zn oxides read 0.45 to 0.75, and no oxide of Hf or Zr could be checked. Other temperatures are nearly unchecked, and the cold values can be much lower still, as Si₃N₄'s was at 100 K.", "at_300_k_w_per_m_k": 0.876, "along_x_y_and_z_at_300_k_w_per_m_k": [0.79, 0.889, 0.948], "by_temperature_w_per_m_k": {"100 K": 0.375, "150 K": 0.556, "200 K": 0.693, "250 K": 0.796, "300 K": 0.876, "400 K": 0.984, "500 K": 1.05, "600 K": 1.1}}, "dielectric_response": {"method": "Perturbation theory in r²SCAN+rVV10 by our DFT code, on a shifted 2×2×2 mesh, with the ions' part from the harmonic modes at Γ. One soft mode can dominate that part in a cell.", "known_error": "These weren't themselves checked against measurements. In 356 oxide cells both constants were a median 2% above those of a method in VASP, whose static constant erred by about 25% against measured oxides. That one was 1.6 to 1.8 times too high for five of nine films with much La or Zr, and only 0.4 to 0.6 of the four highest measured constants, those of Nb₂O₅, SrTa₂O₆, LaLuO₃ and a bismuth borate.", "electronic_dielectric_constant": 3.9, "static_dielectric_constant": 11.0, "mean_born_charges_e": {"B": 2.05, "N": -2.46, "O": -2.07, "Si": 3.36, "Zr": 4.6}}, "run_times": ["r²SCAN+rVV10 relaxation, perturbation theory with a field and Allen–Feldman sums in our DFT code (100 atoms): 385 s on 16 vCPUs (AMD EPYC)."]}